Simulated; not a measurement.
{"formula": "Zr2TiNi4As4", "space_group": "Pm", "property": "band gap", "method": {"name": "HSE06, without phonons or spin–orbit coupling", "program": "dft", "known_error": "In our tests HSE06 closed several narrow gaps, of up to 0.3 eV, and an optical one of 0.75 eV. A zero can also be false where the real crystal has a lower symmetry."}, "values": {"band_gap_eV": 0.0}, "structure": {"cell": {"a": 6.364, "b": 3.787, "c": 7.141, "beta": 90.43}, "sites": [["Zr", "1a", 0, 0, 0], ["Zr", "1b", 0.4652, 0.5, 0.5112], ["Ti", "1a", 0.5113, 0, 0.1359], ["Ni", "1a", 0.1291, 0, 0.3758], ["Ni", "1a", 0.5999, 0, 0.7666], ["Ni", "1b", 0.3424, 0.5, 0.8823], ["Ni", "1b", 0.8376, 0.5, 0.2639], ["As", "1a", 0.2208, 0, 0.6949], ["As", "1a", 0.7596, 0, 0.4458], ["As", "1b", 0.2252, 0.5, 0.1966], ["As", "1b", 0.7119, 0.5, 0.9349]], "relaxed_in": "r²SCAN", "starting_structure": "a calculated one from the Open Quantum Materials Database"}, "ground_state": {"method": "r²SCAN", "program": "dft", "energy_above_hull_meV_per_atom": 37, "band_gap_eV": 0.0, "magnetic_order": "none"}, "notes_on_the_results": {"notes": ["The valence and conduction bands overlap, by at least 0.56 eV."]}, "run_times": {"this_property": ["HSE06 single point with band energies (11 atoms, 105 k-points, bands at 16 k-points): 64 s on 16 vCPUs (AMD EPYC)."]}}